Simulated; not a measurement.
{"formula": "Ti2Co2Sn", "space_group": "R-3m", "property": "magnetic moments under pressure", "method": {"name": "r²SCAN, from cells of slightly less and more volume with the shape and atoms relaxed, at 0 K", "program": "dft", "known_error": "In our tests of r²SCAN on three strongly magnetic metals, the net moment's fall with pressure was within 12% of the measured one in two of them, but three times too small in YFe₂, and in 29 crystals whose d ln m/d ln V was 1 or more, another meta-GGA found no magnetic order in half, and typically differed by a factor of two in the rest."}, "notes": ["The values leave out spin–orbit coupling.", "The remaining notes are on the crystal's structure and ground state.", "r²SCAN puts the magnetic metals Cr, Fe and Co too low in energy beside many of their compounds, so one that has been made can seem unstable, most of all where that element is among its competing phases.", "r²SCAN can give a metal moments that are too large, or that the real one lacks, and can choose the wrong order."], "values": {"log_moment_slope_with_log_volume": 2.18, "hydrostatic_bulk_modulus_GPa": 136}, "structure": {"cell": {"a": 4.293, "c": 13.65}, "sites": [["Ti", "6c", 0, 0, 0.2127], ["Co", "6c", 0, 0, 0.4072], ["Sn", "3a", 0, 0, 0]], "relaxed_in": "r²SCAN", "starting_structure": "a calculated one from the Alexandria database"}, "ground_state": {"method": "r²SCAN", "program": "dft", "energy_above_hull_meV_per_atom": 91, "magnetic_order": "ferrimagnetic"}, "notes_on_the_results": {"notes": ["With 2% less and more volume (steps of 0.02 in ln V), and the shape and atoms relaxed, in the same magnetic order, the pressure changes by +2.85 and −2.60 GPa, which is a bulk modulus of 136 GPa. Each 1% of volume changes a by 0.36% and c by 0.28%.", "The integral of the spin density's size, which is 0.90 μB per atom, changes by −4.44% when squeezed and by +4.29% when stretched, so d ln m/d ln V is 2.18. The net moment changes by −0.032 and +0.031 μB per formula unit."]}, "run_times": {"this_property": ["r²SCAN relaxation in a fixed cell, 5 runs (5 atoms, 1,600 k-points, spin-polarised): from 12 s (1 step) to 31 s (3 steps) on 16 vCPUs (Intel Xeon), summing to 96 s."]}}